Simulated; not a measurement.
{"material": "amorphous Be₂Nb₂O₇ on 4H-SiC", "family": "amorphous insulators on GaN and silicon carbide", "design": {"channel": "4H-SiC", "host": "Nb", "guest": "Be", "share": 0.5, "nitrogen": 0}, "what": "band alignment of amorphous Be₂Nb₂O₇ on 4H-SiC(0001)", "method": "The line-up is the mean of 10 stacks in r²SCAN, and the insulator's edges are the median of 6 vibrating cells in dielectric-dependent PBE0. All were quenched with the learned potential PET-MAD. The channel's edges are HSE06's, with spin–orbit coupling. The code is our DFT code, but for the channel's lattice and spin–orbit shift and the permittivity, which are VASP's. The interfaces are abrupt, with no interlayer. A stack has a gap if r²SCAN gives it over 0.3 eV at its one k-point. The others are averaged in, and the barriers are unsound if they are the majority. VASP is version 6.6.1, in our patched build r9 for the channel, and our patched build r10 for the permittivity. Stacks and cells of the glass are tested by their structures, with limits of our own, and those that fail are left out of the means. A stack fails if no chain of bonds leads through its insulator, if it holds a molecule of N₂, or if it partly crystallised. A cell of the glass fails for either of the last two reasons, and also counts as partly crystallised if neighbouring cations' bond-order vectors q₆ overlap by over 0.5 on average. One with a bond between two anions is also run in r²SCAN on 2×2×2 k-points, and fails unless it has a gap of at least 0.5 eV there. Any that fail several tests are counted under only one. The method's own check against measurements was made without these tests. In 1 of the 6 cells of the glass that count, the relaxation stopped with a force of over 0.1 eV/Å left. The largest is 0.39 eV/Å. In 3 of the 6 cells of the glass that count, the conduction edge passes over a different number of empty levels in the snapshot than at rest, so its shift with the vibrations is partly a change of level. PET-MAD gives forces in two ways, as the gradient of its energy and by a quicker direct prediction, which needn't agree with it. The glass alone was quenched with the gradient. The stacks, and the glasses in the method's own check against measurements, were quenched with the direct forces. On average, the middles of the stacks' films are 94% as dense as the glass. The optical permittivity is from r²SCAN in VASP.", "check_against_measurements": {"summary": "Barriers for holes were compared with 18 photoemission values from three groups, mostly of simple oxides on GaN. A change of insulator within one group's values was 0.63 eV off, against 1.03 eV for predicting no change, but among the metal oxides alone it was hardly better than predicting no change. Barriers for electrons failed the same check (1.6 eV off, no better than no change), and oxynitrides, the interface's own dipole and the other properties are unchecked.", "properties": {"barrier for holes": {"bar": "missed, with an error in a change of 0.63 eV, where 0.5 was allowed and predicting no change gives 1.03", "least_change_taken_as_resolved": "0.65 eV"}}, "failed": {"barrier for electrons": "an error in a change of 1.63 eV, against a bar of 0.50 and 1.60 for predicting no change"}}, "known_limit": "Against 12 measured cases on GaN and SiC, ten of this method's conduction edges were within about 0.8 eV, as often high as low. MgO's was about 3 eV too low, and that of an oxide of Al and Ti 1.5 eV too high. So a change in the barrier for electrons between insulators was no better than predicting none.", "caveats": ["By our own rule, a cell is partly crystallised if its cations' strongest Bragg peak is over half a perfect crystal's. Glassy ones have 0.15 to 0.4 of it, and some lie between.", "The hybrid's gaps of these glasses can miss those of real films by about 2 eV either way. Silica's is 9.9 eV against a measured 8.9 (Afanas'ev and Stesmans, 2000), and MgO's barriers on GaN are 2.3 eV for holes and 0.1 for electrons, against a measured 1.2 and 2.8 (Supardan and colleagues, 2019)."], "percent_of_stacks_with_a_gap": 100.0, "channel_gap_ev": 3.137, "values": {"electron_barrier_ev": -0.437, "hole_barrier_ev": 2.914, "insulator_gap_ev": 5.614, "density_g_cm3": 3.436, "optical_permittivity": 3.436}, "standard_errors_of_sampling": {"electron_barrier_ev": 0.157, "hole_barrier_ev": 0.113, "insulator_gap_ev": 0.171, "density_g_cm3": 0.081, "optical_permittivity": 0.093}, "tests_of_the_structures": {"stacks": {"calculated": 10, "passed": 10}, "cells_of_the_glass": {"calculated": 6, "passed": 6}}, "definitions": "The barrier for holes is the channel's valence edge less the insulator's, and that for electrons is the insulator's conduction edge less the channel's. By our own rule, the glass's valence edge passes over one filled level for every 20 anions, which in oxides usually puts it 0.2 to 0.7 eV under the highest, and with nitrogen can put it further. Its conduction edge passes over up to as many empty levels that are spread over fewer than ten atoms.", "run_times": ["r²SCAN and HSE06 on the channel's crystal in our DFT code (8 atoms): 8 s on 16 vCPUs (Intel Xeon).", "melt and quench of the insulator on the channel with PET-MAD, 10 runs (290 atoms): 595 to 2,209 s each on 16 vCPUs (AMD EPYC, Intel Xeon).", "r²SCAN relaxation of the stack in our DFT code, 10 runs (386 atoms): 203 to 293 s each on 16 vCPUs (Intel Xeon).", "melt, quench and vibrations of the glass with PET-MAD, on its energy's gradient, 6 runs (110 atoms): 6,662 to 7,071 s each on 4 vCPUs (AMD EPYC).", "r²SCAN relaxation of the glass in our DFT code, 6 runs (110 atoms): 147 to 1,696 s each on 16 vCPUs (AMD EPYC, Intel Xeon).", "levels of the glass in our DFT code, once with HSE06 and twice with dielectric-dependent PBE0, 6 runs (110 atoms): 192 to 618 s each on 16 vCPUs (AMD EPYC)."]}